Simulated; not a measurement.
{"formula": "Ga8Ge", "space_group": "Fmmm", "property": "surface energy and work function", "of": {"face": "(0 1 0)", "termination": "3 Ga, with Ga2Ge at 2.50 Å beneath it as cut"}, "method": {"name": "r²SCAN on a slab", "program": "dft", "known_error": "In our r²SCAN tests, work functions were 0.2 eV too low on average and up to 0.7 (37 faces of 16 crystals), and five elements' mean surface energies within 21% of measurement; compounds' are untested."}, "notes": ["The surface stress is rough: in our test on one face of a metal, it went from 0.8 to 1.9 N/m with the mesh and the thickness.", "The cut breaks 27.6 Ga–Ga (2.86 to 2.89 Å) bonds per nm², for the two new faces together.", "The slab is bare and stoichiometric. A learned potential (PET-OMat) chose its cut and starting positions, from which r²SCAN relaxed it. A reconstruction may have been missed, and no other thickness was tried."], "caution": "Some of these results are doubtful; see the notes after them.", "structure": {"cell": {"a": 2.788, "b": 15.005, "c": 15.614}, "sites": [["Ga", "8h", 0, 0.3342, 0], ["Ga", "8i", 0, 0, 0.1691], ["Ga", "16m", 0, 0.1666, 0.3289], ["Ge", "4a", 0, 0, 0]], "relaxed_in": "r²SCAN", "starting_structure": "a calculated one from the Alexandria database", "slab": {"atoms": 18, "thickness_A": 15.0, "surface_cell": {"a": 2.79, "b": 7.93, "gamma": 100.1}}}, "values": {"surface_energy_J_per_m2": 0.41, "work_function_eV": 4.04, "tensile_surface_stress_averaged_over_directions_N_per_m": 0.7, "outer_atoms_move_out_from_slab_middle_A": {"Ga": -0.02}}, "ground_state": {"method": "r²SCAN", "program": "dft", "energy_above_hull_meV_per_atom": 136, "magnetic_order": "none"}, "notes_on_the_results": {"notes": ["The crystal itself has a stress across the face that comes to 0.4 N/m, so the surface stress may be off by about as much.", "The remaining notes are on the crystal's structure and ground state.", "The crystal's relaxation began in space group C2/m with 9 atoms in the primitive cell, and ended within 0.03 Å of the higher symmetry of space group Fmmm."]}, "run_times": {"this_property": ["The learned potential PET-OMat, first guess at the structure, which DFT may not use (9 atoms): 7 s on 4 vCPUs (Intel Xeon).", "The learned potential PET-OMat, screening and relaxations of candidate slabs, 3 runs (at most 112 atoms): from 84 s (1 face) to 18 min (14 faces) on 16 vCPUs, summing to 21 min.", "r²SCAN relaxation in a fixed cell (18 atoms, 65 k-points, cell with vacuum, 4 steps): 69 s on 4 vCPUs (Intel Xeon 6975P-C).", "r²SCAN relaxation in a fixed cell, 5 runs (cell with vacuum): from 80 s (18 atoms, 65 k-points, 11 steps) to 5.2 min (27 atoms, 52 k-points, 15 steps) on 16 vCPUs, summing to 16 min.", "r²SCAN single point, 3 runs: from 68 s (18 atoms, 140 k-points, cell with vacuum) to 1.8 min (9 atoms, 1,440 k-points) on 4 vCPUs, summing to 4.7 min.", "r²SCAN single point, 7 runs: from 21 s (9 atoms, 1,200 k-points) to 1.7 min (36 atoms, 80 k-points, cell with vacuum) on 16 vCPUs (AMD EPYC), summing to 7.6 min.", "Together these used 12 vCPU-hours.", "These runs were for 6 cuts of its faces together."]}}